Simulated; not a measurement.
{"formula": "LaCoS3", "space_group": "Pnma", "property": "refractive index and optical absorption", "method": {"name": "r²SCAN by independent particles, moved to HSE06's gap, without excitons, local fields, phonons or spin–orbit coupling", "program": "dft", "known_error": "In our tests on 54 crystals with direct gaps over 1.2 eV, it missed the refractive index measured below the gap by 3% on average, while Abbe numbers were about a quarter too high, and absorption near the edge was often only half the measured."}, "notes": ["r²SCAN misplaces the f levels of La, so the transitions from or to them are unreliable.", "The onsets share the error of HSE06's gap. In our tests on eight compounds of Cr, Fe, Co or Ni without moments, HSE06's gap was always wider than the measured one, by 0.5 to 2.3 eV, about as much as it lay above plain r²SCAN's."], "caution": "Some of these results are doubtful; see the notes after them.", "structure": {"cell": {"a": 7.717, "b": 3.703, "c": 13.017}, "sites": [["La", "4c", 0.0943, 0.25, 0.17], ["Co", "4c", 0.3383, 0.25, 0.9506], ["S", "4c", 0.1972, 0.25, 0.7939], ["S", "4c", 0.3297, 0.25, 0.5011], ["S", "4c", 0.4941, 0.25, 0.0951]], "relaxed_in": "r²SCAN", "starting_structure": "a calculated one from the Alexandria database"}, "values": {"refractive_index_at_long_wavelengths": 3.56, "electronic_permittivity": 12.7, "refractive_index_at_589_nm": 3.54, "refractive_index_at_589_nm_by_polarisation": {"along a": 3.52, "along b": 3.58, "along c": 3.63}, "birefringence_at_long_wavelengths": 0.561, "birefringence_at_589_nm": 0.112, "abbe_number": null, "onset_of_direct_absorption_at_1_per_μm_eV": 1.16, "onset_above_band_gap_eV": 0.38, "onset_of_direct_absorption_at_10_per_μm_eV": 1.49, "direct_absorption_at_589_nm_per_μm": 35, "efficiency_of_an_ideal_solar_cell_0.5_μm_thick_by_direct_absorption_percent": 20.9}, "ground_state": {"method": "r²SCAN", "program": "dft", "energy_above_hull_meV_per_atom": 71, "magnetic_order": "none"}, "notes_on_the_results": {"notes": ["Every transition is moved up by 0.32 eV, which makes the least direct gap 0.79 eV, as in HSE06. That is also its band gap.", "The transition across r²SCAN's least direct gap, at Γ, is forbidden or nearly so: its Kane energy 2|p|²/m is under 0.01 eV. The first transition at that point whose mean Kane energy is 1 eV or more lies 0.54 eV higher.", "Direct absorption that is under 1 per μm, but can still matter in a thick piece, begins at the least direct gap of 0.79 eV.", "Some polarisation reaches 1 per μm at 0.94 eV, and at 1.34 eV all of them do, a spread of 0.40 eV. By axis, it is first reached at 1.34 eV along a, 1.26 eV along b and 0.94 eV along c.", "Up to 8 eV, the mean ε₂, smoothed by 0.1 eV, has peaks of 12 at 2.0 eV, 8.1 at 4.1 eV and 8.8 at 5.8 eV.", "Light of 589 nm lies above the direct gap, so the index there is the real part of a complex one, which we haven't tested and which can change fast with the wavelength. The mean index doesn't rise from 656 nm to 486, where it is 3.97 and 3.04, so it has no Abbe number.", "Sunlight (AM1.5G) offers 55.3 mA/cm² above the band gap of 0.79 eV, of which a film 500 nm thick on a mirror, with no reflection at its front, absorbs 45.3. With only the radiative loss of a perfect absorber with that gap, a film's efficiency would be 20.9%.", "If this gap lies between the filled and the empty d levels of Co, HSE06 may overstate it, since in pyrite it sets such levels over 1 eV farther apart than GW does (Zhang and Jiang, 2021, Front. Chem. 9, 747972). The onsets would then be too high, and the index too low.", "The remaining notes are on the crystal's structure and ground state.", "In r²SCAN, a gap as narrow as this crystal's is often half the real one, or less."]}, "run_times": {"this_property": ["HSE06 single point with band energies (20 atoms, 42 k-points, bands at 6 k-points): 69 s on 16 vCPUs (AMD EPYC).", "HSE06 single point (20 atoms, 42 k-points): 4.6 min on 16 vCPUs (AMD EPYC).", "r²SCAN single point with independent-particle optics, 2 runs (20 atoms, 84 k-points): 50 s (1 k-point for the optics, 93 empty bands) and 16 min (141 empty bands, k·p interpolation between the k-points) on 4 vCPUs (AMD EPYC).", "Together these used 2.7 vCPU-hours."]}}